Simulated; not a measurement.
{"formula": "V4GaSiN2", "space_group": "P-6m2", "property": "magnetic ground state among collinear orders", "method": {"name": "r²SCAN", "program": "dft", "known_error": "On metals of V to Ni other than oxides and halides in our tests, it told rightly whether a magnet has a net moment or is an antiferromagnet in 82 of 96, made strong magnets' net moments 14% too large on average, and gave moments to 13 of 22 that have no magnetic order. Its competing phases and elements may have used any of our builds. Put on one zero, their energies agreed within 0.13 meV per atom in nine of ten, but about one magnetic run in fifty ended in another state."}, "notes": ["The moments are spins alone, and a site's is that within a sphere whose radius is about 0.4 of its atom's shortest bond.", "A label such as V1 counts that element's sites, in the structure's order.", "Plain r²SCAN's moments in the antiferromagnetic metals that we tested were about right where the measured ones are large, but 1 to 2 μB too high where those are about 2 μB or less. Plain r²SCAN also gives moments, small or large, to many metals that have no magnetic order."], "caution": "Some of these results are doubtful; see the notes after them.", "structure": {"cell": {"a": 2.873, "c": 12.75}, "sites": [["V", "2g", 0, 0, 0.3461], ["V", "2h", "1/3", "2/3", 0.1669], ["Ga", "1a", 0, 0, 0], ["Si", "1d", "1/3", "2/3", 0.5], ["N", "2i", "2/3", "1/3", 0.2555]], "relaxed_in": "r²SCAN", "starting_structure": "a calculated one from the Open Quantum Materials Database"}, "values": {"magnetic_order": "antiferromagnetic", "kind_of_order_is_decided_in_this_method": true, "net_moment_μB_per_formula_unit": 0.0, "site_moments_μB": {"V1": [0.8, -0.8], "V2": [0.82, -0.82], "Si": [0.04, -0.04]}, "list_of_orders": [{"order": "spins opposed in 2/3 of the V2–V2 pairs at 2.91 Å (0.6 μB on only half of the V)", "energy_meV_per_magnetic_atom": -5.0}, {"order": "the ground state's order (spins opposed in 1/3 of the V1–V2 pairs at 2.74 Å, 2/3 of the V1–V1 pairs at 2.91 Å, 2/3 of the V2–V2 pairs at 2.91 Å, none of the V1–V1 pairs at 3.83 Å and all of the V1–V2 pairs at 4.00 Å)", "energy_meV_per_magnetic_atom": -4.8}, {"order": "another order (0.3 μB on only half of the V)", "energy_meV_per_magnetic_atom": -0.7}, {"order": "spins opposed in all of the V1–V2 pairs at 2.74 Å, none of the V1–V1 pairs at 2.91 Å, none of the V2–V2 pairs at 2.91 Å, none of the V1–V1 pairs at 3.83 Å and all of the V1–V2 pairs at 4.00 Å (0.4 μB on V)", "energy_meV_per_magnetic_atom": 0}]}, "ground_state": {"method": "r²SCAN", "program": "dft", "energy_above_hull_meV_per_atom": 92}, "notes_on_the_results": {"notes": ["By their coarse meshes of k-points, the list's energies can be several meV off.", "Spins are opposed in 1/3 of the V1–V2 pairs at 2.82 Å and in 2/3 of the V1–V1 pairs at 2.87 Å. The pairs that N bridges at over 140° are V–N–V at 4.03 Å (179°), all opposed. DFT often gives a metal weak moments that the real one lacks, so this one's may not be real.", "This is the lowest state found from 19 collinear starts. The list's distances and energies, per V, are from rougher runs with fewer k-points, on the structure relaxed from parallel spins. With the two compared states relaxed and with the full k-points, this state lies 14.5 meV per V below the state that parallel spins led to. The order that is lowest in the list ends 6.0 meV per V above this one. Some spins of a parallel start turned over by themselves, so there is no relaxed parallel state to compare with. The list leaves out further states, from −0.1 up.", "In its magnetic order, a distortion strains the crystal by up to 0.6% and shifts atoms by up to 0.01 Å, which is averaged out in the structure that is given."]}}